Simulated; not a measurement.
{"series": "P on Se's site in different crystals", "what_changes": "the host, in order of its band gap", "about": "These values are gathered from the members' own records, and the series may have further members that aren't given here. A pair of members is compared in the methods that have both. The methods disagree on it if two put it in opposite orders, each by more than any stated margin, and it's otherwise too close to tell if one is within that margin. Signs are counted likewise. A percentage is null where the mean size is within the margin. Agreement between methods doesn't show that they're right.", "quantities": [{"quantity": "the donor level, at which it stops being positive, in eV below the conduction-band bottom", "methods_and_checks": ["Each member is one guest atom in a supercell at one k-point, corrected for the cell's size, and usually by a larger cell in r²SCAN, which in narrow gaps has four. With VASP its structures were searched for in PBEsol and relaxed in r²SCAN, with rVV10 where that is named. The hybrids HSE06 and DD-RSH-CAM, in our DFT code, start mainly from those and from each other's, and r²SCAN's levels are set against HSE06's band edges, so the three aren't independent. Spin–orbit coupling is left out. Where an element has several sites, members may be on different ones. A value that isn't settled is left out, and the members' own records have further doubts. On 104 measured levels r²SCAN was 14% of the gap off on average, which passed our mark. It missed on 3d metals on a site and in Ge. On 105 measured levels HSE06 was 13% of the gap off on average, which passed our mark. It missed on 3d metals on a site, on interstitials and in Ge. On 98 measured levels DD-RSH-CAM was 16% of the gap off on average, which passed our mark. It missed on 3d metals on a site, on interstitials, in Ge, on single acceptors, on interstitial hydrogen and on 3d metals. The tests of the method as it's run here weren't blind: the calculation, and our rules for which values count, were refined after results on those cases had been seen, though nothing was fitted to them. In earlier blind tests against measurement, all three passed our mark on hydrogen and missed it on single donors, and r²SCAN passed it on 3d metals and missed it on single acceptors. A level in the gap is never negative, so the tally of signs says nothing here."], "members": [{"member": "PbSe (Fm-3m)", "note": "None was found in each method."}, {"member": "Bi2Se3 (R-3m)", "note": "It is (+5/−1) in each method.", "r²SCAN+rVV10": 0.65, "HSE06": 0.54, "DD-RSH-CAM": 0.54}, {"member": "As2Se3 (C2/m)", "note": "It is (+1/−1) in each method.", "r²SCAN+rVV10": 0.9, "HSE06": 0.79, "DD-RSH-CAM": 0.76}, {"member": "InSe (R3m)", "note": "None was found in r²SCAN+rVV10 and HSE06. It isn't settled in DD-RSH-CAM."}, {"member": "MoSe2 (P6_3/mmc)", "note": "None was found in each method."}, {"member": "GeSe (Pnma)", "note": "None was found in each method."}, {"member": "CdSe (P6_3mc)", "note": "None is counted, though there may be one, in r²SCAN+rVV10.", "HSE06": 1.27, "DD-RSH-CAM": 1.54}, {"member": "Ge4Se3S (P-1)", "note": "It is (+1/−1) in HSE06 and DD-RSH-CAM. None was found in r²SCAN+rVV10.", "HSE06": 1.4, "DD-RSH-CAM": 1.35}, {"member": "Sb2Se3 (Pnma)", "note": "It is (+1/−1) in each method.", "r²SCAN+rVV10": 0.83, "HSE06": 0.8, "DD-RSH-CAM": 0.76}, {"member": "WSe2 (P6_3/mmc)", "note": "None was found in each method."}, {"member": "Ge4SeS3 (P-1)", "note": "None was found in each method."}, {"member": "As2Se3 (P2_1/c)", "note": "It is (+1/−1) in HSE06 and DD-RSH-CAM.", "r²SCAN+rVV10": 1.14, "HSE06": 1.06, "DD-RSH-CAM": 1.11}, {"member": "GeSe2 (I-42d)", "r²SCAN+rVV10": 2.03, "HSE06": 1.88, "DD-RSH-CAM": 2.11}, {"member": "GeAsSe (Pnna)", "r²SCAN+rVV10": 1.68, "HSE06": 1.48, "DD-RSH-CAM": 1.6}, {"member": "ZnSe (F-43m)", "note": "None is counted, though there may be one, in r²SCAN and HSE06.", "DD-RSH-CAM": 2.97}, {"member": "MgZn7Se8 (F-43m)", "note": "None is counted, though there may be one, in r²SCAN.", "HSE06": 2.3, "DD-RSH-CAM": 2.69}, {"member": "MgZn3Se4 (P-43m)", "note": "It isn't settled in r²SCAN.", "HSE06": 2.23, "DD-RSH-CAM": 2.65}, {"member": "Zn4SeS3 (P-43m)", "note": "It isn't settled in r²SCAN.", "HSE06": 2.61, "DD-RSH-CAM": 2.96}, {"member": "MgZnSe2 (P-4m2)", "note": "It is (+2/0) in r²SCAN+rVV10.", "r²SCAN+rVV10": 2.77, "HSE06": 2.55, "DD-RSH-CAM": 2.95}], "agreement": {"margin": 0.05, "all methods": {"on_each_member's_sign": {"agree": 12, "disagree": 0}, "on_each_pair's_order": {"agree": 62, "disagree": 1, "too_close_to_tell": 3}}, "HSE06 against DD-RSH-CAM": {"on_each_member's_sign": {"agree": 12, "disagree": 0}, "on_each_pair's_order": {"agree": 62, "disagree": 1, "too_close_to_tell": 3}, "mean_difference": -0.176, "mean_absolute_difference_as_percent_of_the_mean_size": 11.2, "mean_absolute_difference_in_changes_between_members_as_percent_of_their_mean_size": 20.9}, "r²SCAN+rVV10 against DD-RSH-CAM": {"on_each_member's_sign": {"agree": 7, "disagree": 0}, "on_each_pair's_order": {"agree": 20, "disagree": 0, "too_close_to_tell": 1}, "mean_difference": 0.0243, "mean_absolute_difference_as_percent_of_the_mean_size": 7.0, "mean_absolute_difference_in_changes_between_members_as_percent_of_their_mean_size": 12.9}}}, {"quantity": "the acceptor level, at which it turns negative, in eV above the valence-band top", "methods_and_checks": ["Each member is one guest atom in a supercell at one k-point, corrected for the cell's size, and usually by a larger cell in r²SCAN, which in narrow gaps has four. With VASP its structures were searched for in PBEsol and relaxed in r²SCAN, with rVV10 where that is named. The hybrids HSE06 and DD-RSH-CAM, in our DFT code, start mainly from those and from each other's, and r²SCAN's levels are set against HSE06's band edges, so the three aren't independent. Spin–orbit coupling is left out. Where an element has several sites, members may be on different ones. A value that isn't settled is left out, and the members' own records have further doubts. On 104 measured levels r²SCAN was 14% of the gap off on average, which passed our mark. It missed on 3d metals on a site and in Ge. On 105 measured levels HSE06 was 13% of the gap off on average, which passed our mark. It missed on 3d metals on a site, on interstitials and in Ge. On 98 measured levels DD-RSH-CAM was 16% of the gap off on average, which passed our mark. It missed on 3d metals on a site, on interstitials, in Ge, on single acceptors, on interstitial hydrogen and on 3d metals. The tests of the method as it's run here weren't blind: the calculation, and our rules for which values count, were refined after results on those cases had been seen, though nothing was fitted to them. In earlier blind tests against measurement, all three passed our mark on hydrogen and missed it on single donors, and r²SCAN passed it on 3d metals and missed it on single acceptors. A level in the gap is never negative, so the tally of signs says nothing here."], "members": [{"member": "PbSe (Fm-3m)", "note": "A hydrogen-like model gives it in each method.", "r²SCAN+rVV10": 0.0, "HSE06": 0.0, "DD-RSH-CAM": 0.0}, {"member": "Bi2Se3 (R-3m)", "note": "It is (+5/−1) in each method.", "r²SCAN+rVV10": 0.16, "HSE06": 0.3, "DD-RSH-CAM": 0.21}, {"member": "As2Se3 (C2/m)", "note": "It is (+1/−1) in each method.", "r²SCAN+rVV10": 0.16, "HSE06": 0.23, "DD-RSH-CAM": 0.18}, {"member": "InSe (R3m)", "note": "It is probably shallower than is given in r²SCAN+rVV10. A spread carrier makes it less sure in HSE06. It isn't settled in DD-RSH-CAM.", "r²SCAN+rVV10": 0.06, "HSE06": 0.15}, {"member": "MoSe2 (P6_3/mmc)", "note": "It is probably shallower than is given in r²SCAN+rVV10. A spread carrier makes it less sure in HSE06 and DD-RSH-CAM.", "r²SCAN+rVV10": 0.07, "HSE06": 0.2, "DD-RSH-CAM": 0.23}, {"member": "GeSe (Pnma)", "note": "A hydrogen-like model gives it in r²SCAN+rVV10. A spread carrier makes it less sure in HSE06 and DD-RSH-CAM.", "r²SCAN+rVV10": 0.04, "HSE06": 0.05, "DD-RSH-CAM": 0.09}, {"member": "CdSe (P6_3mc)", "note": "It rests on a trapped carrier's orbital in r²SCAN+rVV10.", "r²SCAN+rVV10": 0.55, "HSE06": 0.46, "DD-RSH-CAM": 0.75}, {"member": "Ge4Se3S (P-1)", "note": "It is (+1/−1) in HSE06 and DD-RSH-CAM. A hydrogen-like model gives it in r²SCAN+rVV10.", "r²SCAN+rVV10": 0.04, "HSE06": 0.07, "DD-RSH-CAM": 0.06}, {"member": "Sb2Se3 (Pnma)", "note": "It is (+1/−1) in each method.", "r²SCAN+rVV10": 0.58, "HSE06": 0.64, "DD-RSH-CAM": 0.61}, {"member": "WSe2 (P6_3/mmc)", "note": "A hydrogen-like model gives it in r²SCAN+rVV10. A spread carrier makes it less sure in HSE06 and DD-RSH-CAM.", "r²SCAN+rVV10": 0.09, "HSE06": 0.17, "DD-RSH-CAM": 0.21}, {"member": "Ge4SeS3 (P-1)", "note": "It is probably shallower than is given in r²SCAN+rVV10. A spread carrier makes it less sure in HSE06 and DD-RSH-CAM.", "r²SCAN+rVV10": 0.04, "HSE06": 0.19, "DD-RSH-CAM": 0.22}, {"member": "As2Se3 (P2_1/c)", "note": "It is (+1/−1) in HSE06 and DD-RSH-CAM.", "r²SCAN+rVV10": 0.89, "HSE06": 0.98, "DD-RSH-CAM": 1.04}, {"member": "GeSe2 (I-42d)", "r²SCAN+rVV10": 1.11, "HSE06": 1.15, "DD-RSH-CAM": 1.37}, {"member": "GeAsSe (Pnna)", "r²SCAN+rVV10": 1.08, "HSE06": 1.11, "DD-RSH-CAM": 1.18}, {"member": "ZnSe (F-43m)", "note": "It rests on a trapped carrier's orbital in r²SCAN.", "r²SCAN": 0.55, "HSE06": 0.42, "DD-RSH-CAM": 0.74}, {"member": "MgZn7Se8 (F-43m)", "note": "It rests on a trapped carrier's orbital in r²SCAN.", "r²SCAN": 0.86, "HSE06": 0.69, "DD-RSH-CAM": 1.02}, {"member": "MgZn3Se4 (P-43m)", "note": "It rests on a trapped carrier's orbital in r²SCAN.", "r²SCAN": 0.93, "HSE06": 0.74, "DD-RSH-CAM": 1.11}, {"member": "Zn4SeS3 (P-43m)", "note": "It rests on a trapped carrier's orbital in r²SCAN.", "r²SCAN": 0.82, "HSE06": 0.69, "DD-RSH-CAM": 1.12}, {"member": "MgZnSe2 (P-4m2)", "r²SCAN+rVV10": 1.06, "HSE06": 1.01, "DD-RSH-CAM": 1.43}], "agreement": {"margin": 0.05, "all methods": {"on_each_member's_sign": {"agree": 15, "disagree": 0, "too_close_to_tell": 4}, "on_each_pair's_order": {"agree": 127, "disagree": 6, "too_close_to_tell": 34}}, "DD-RSH-CAM against HSE06": {"on_each_member's_sign": {"agree": 16, "disagree": 0, "too_close_to_tell": 2}, "on_each_pair's_order": {"agree": 126, "disagree": 6, "too_close_to_tell": 21}, "mean_difference": 0.137, "mean_absolute_difference_as_percent_of_the_mean_size": 31.1, "mean_absolute_difference_in_changes_between_members_as_percent_of_their_mean_size": 44.8}, "r²SCAN+rVV10 against HSE06": {"on_each_member's_sign": {"agree": 11, "disagree": 0, "too_close_to_tell": 4}, "on_each_pair's_order": {"agree": 79, "disagree": 0, "too_close_to_tell": 26}, "mean_difference": -0.052, "mean_absolute_difference_as_percent_of_the_mean_size": 15.8, "mean_absolute_difference_in_changes_between_members_as_percent_of_their_mean_size": 16.7}, "r²SCAN against HSE06": {"on_each_member's_sign": {"agree": 4, "disagree": 0}, "on_each_pair's_order": {"agree": 3, "disagree": 0, "too_close_to_tell": 3}, "mean_difference": 0.155, "mean_absolute_difference_as_percent_of_the_mean_size": 24.4, "mean_absolute_difference_in_changes_between_members_as_percent_of_their_mean_size": 22.9}}}, {"quantity": "formation energy from the elements at 0 K, with the Fermi level in mid-gap, in eV", "methods_and_checks": ["The guest comes from its element at 0 K, and any atom that it replaces returns to its own, so no compound limits their chemical potentials. The Fermi level is in the middle of HSE06's gap, and each method has its own lowest charge there. The elements have r²SCAN's structures and magnetic orders in each method, but for weak moments and moves worth under 0.05 eV, and any change that r²SCAN found in a larger supercell is added in each. Unless it's noted otherwise, the r²SCAN and rev-vdW-DF2 values are VASP's, shifted by our DFT code's difference from it on single points in r²SCAN. The HSE06 value comes from the same code and supercells as its levels, with no dispersion forces. The rev-vdW-DF2 value comes from single points in VASP on r²SCAN's structures and spins, at each charge within 0.5 eV of the lowest in r²SCAN. HSE06's and rev-vdW-DF2's formation energies haven't been checked against measurements."], "members": [{"member": "PbSe (Fm-3m)", "r²SCAN+rVV10": 1.52, "HSE06": 1.51, "rev-vdW-DF2": 1.35}, {"member": "Bi2Se3 (R-3m)", "r²SCAN+rVV10": 1.54, "HSE06": 1.56, "rev-vdW-DF2": 1.43}, {"member": "As2Se3 (C2/m)", "r²SCAN+rVV10": 0.74, "HSE06": 0.59, "rev-vdW-DF2": 0.87}, {"member": "InSe (R3m)", "r²SCAN+rVV10": 1.55, "HSE06": 1.57, "rev-vdW-DF2": 1.36}, {"member": "MoSe2 (P6_3/mmc)", "r²SCAN+rVV10": 0.97, "HSE06": 0.86, "rev-vdW-DF2": 0.88}, {"member": "GeSe (Pnma)", "r²SCAN+rVV10": 0.84, "HSE06": 0.88, "rev-vdW-DF2": 0.85}, {"member": "CdSe (P6_3mc)", "r²SCAN+rVV10": 2.16, "HSE06": 2.24, "rev-vdW-DF2": 1.95}, {"member": "Ge4Se3S (P-1)", "r²SCAN+rVV10": 0.82, "HSE06": 0.87, "rev-vdW-DF2": 0.84}, {"member": "Sb2Se3 (Pnma)", "r²SCAN+rVV10": 1.16, "HSE06": 1.15, "rev-vdW-DF2": 1.08}, {"member": "WSe2 (P6_3/mmc)", "r²SCAN+rVV10": 0.82, "HSE06": 0.76, "rev-vdW-DF2": 0.77}, {"member": "Ge4SeS3 (P-1)", "r²SCAN+rVV10": 0.8, "HSE06": 0.83, "rev-vdW-DF2": 0.82}, {"member": "As2Se3 (P2_1/c)", "r²SCAN+rVV10": 1.25, "HSE06": 1.3, "rev-vdW-DF2": 1.16}, {"member": "GeSe2 (I-42d)", "r²SCAN+rVV10": 1.44, "HSE06": 1.51, "rev-vdW-DF2": 1.34}, {"member": "GeAsSe (Pnna)", "r²SCAN+rVV10": 1.53, "HSE06": 1.59, "rev-vdW-DF2": 1.36}, {"member": "ZnSe (F-43m)", "r²SCAN": 1.54, "HSE06": 1.68, "rev-vdW-DF2": 1.38}, {"member": "MgZn7Se8 (F-43m)", "r²SCAN": 1.9, "HSE06": 2.02, "rev-vdW-DF2": 1.74}, {"member": "MgZn3Se4 (P-43m)", "r²SCAN": 1.9, "HSE06": 2.01, "rev-vdW-DF2": 1.71}, {"member": "Zn4SeS3 (P-43m)", "r²SCAN": 1.61, "HSE06": 1.74, "rev-vdW-DF2": 1.42}, {"member": "MgZnSe2 (P-4m2)", "r²SCAN+rVV10": 2.21, "HSE06": 2.27, "rev-vdW-DF2": 2.0}], "agreement": {"margin": 0.1, "all methods": {"on_each_member's_sign": {"agree": 19, "disagree": 0}, "on_each_pair's_order": {"agree": 132, "disagree": 0, "too_close_to_tell": 39}}, "rev-vdW-DF2 against HSE06": {"on_each_member's_sign": {"agree": 19, "disagree": 0}, "on_each_pair's_order": {"agree": 132, "disagree": 0, "too_close_to_tell": 39}, "mean_difference": -0.138, "mean_absolute_difference_as_percent_of_the_mean_size": 12.1, "mean_absolute_difference_in_changes_between_members_as_percent_of_their_mean_size": 28.4}, "r²SCAN+rVV10 against HSE06": {"on_each_member's_sign": {"agree": 15, "disagree": 0}, "on_each_pair's_order": {"agree": 79, "disagree": 0, "too_close_to_tell": 26}, "mean_difference": -0.00933, "mean_absolute_difference_as_percent_of_the_mean_size": 4.2, "mean_absolute_difference_in_changes_between_members_as_percent_of_their_mean_size": 12.4}, "r²SCAN against HSE06": {"on_each_member's_sign": {"agree": 4, "disagree": 0}, "on_each_pair's_order": {"agree": 4, "disagree": 0, "too_close_to_tell": 2}, "mean_difference": -0.125, "mean_absolute_difference_as_percent_of_the_mean_size": 6.7, "mean_absolute_difference_in_changes_between_members_as_percent_of_their_mean_size": 7.8}}}]}